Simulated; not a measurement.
{"formula": "SrTaF7", "space_group": "P2_1/m", "property": "band gap's change with temperature", "method": {"name": "the non-adiabatic theory of Allen, Heine and Cardona, with r²SCAN's electrons and harmonic phonons from displaced atoms in a supercell", "program": "VASP 6.6.1, with our DFT code for the Born charges and the electronic permittivity; UPET 0.3.1 for the learned potentials; phonopy 4.13.0 to test the phonons; and our own scripts for the force constants, the longest polar waves and Fröhlich's estimate", "known_error": "In our tests on tetrahedral group IV, III–V and II–VI semiconductors, 12 slopes near 300 K were typically 12% off measurement, mostly too gentle, and 15 zero-point shifts 40% off (most against the values in Miglio et al., arXiv:2011.12765), mostly too large in size, but other crystals may err far more: in LiH the method missed nearly all of the gap's measured fall from 0 to 300 K."}, "notes": ["Each shift, and each change of the cell, is from the static crystal, whose atoms are at rest. A band edge's shift is positive upward in energy. The edges' wave vectors are the ground state's, and a real or warm crystal may order its valleys otherwise. Excitons, spin–orbit coupling and the phonons' anharmonicity are left out.", "The phonons were calculated in one supercell, of 72 atoms and with one wave vector for its electrons, and interpolated to a mesh of 16×10×12, with a correction for longer polar waves.", "A broadening of the levels by 20 meV leaves the polar phonons' part of the slope unsure by about 20%, and usually too steep.", "With Ta, spin–orbit coupling can change an edge and its shift.", "Fröhlich's binding, αħω, is what the field of the polar phonons alone would give a carrier at its band edge, and is only for comparison. Its mass is the square of the mean of √m over directions and over the edge's bands, a polar phonon's energy from the edge.", "A band edge's k is in the reciprocal vectors of the cell that is given.", "The remaining notes are on the crystal's structure and ground state.", "The gap of a halide in r²SCAN is typically 25 to 35% too narrow, by our tests."], "caution": "Some of these results are doubtful; see the notes after them.", "values": {"slope_at_300_K_meV_per_K": null, "zero_point_shift_meV": null, "shift_at_300_K_meV": null, "change_from_0_to_300_K_meV": null, "band_gap_at_300_K_in_r²SCAN_eV": null, "by_vibrations_at_a_fixed_lattice": {"slope_at_300_K_meV_per_K": -2.5, "zero_point_shift_meV": -1230, "shift_at_300_K_meV": -1698}, "valence_edge_at_a_fixed_lattice": {"at": "Γ", "slope_at_300_K_meV_per_K": 1.29, "zero_point_shift_meV": 504, "shift_at_300_K_meV": 744}, "conduction_edge_at_a_fixed_lattice": {"at": "the zone-boundary point k = (0, 0, 0.5)", "slope_at_300_K_meV_per_K": -1.21, "zero_point_shift_meV": -726, "shift_at_300_K_meV": -954}, "frohlich_coupling": {"hole": 12, "electron": 18}, "frohlich_binding_meV": {"hole": 510, "electron": 783}, "frohlich_mass_m_e": {"hole": 4.7, "electron": 11}, "mean_electronic_permittivity": 2.4, "mean_static_permittivity": 8.0, "mean_polar_phonon_meV": 43, "mean_phonon_meV": 36, "rms_displacement_along_one_axis_pm": {"F": {"0 K": 6.5, "300 K": 12.6}, "Sr": {"0 K": 4.2, "300 K": 9.3}, "Ta": {"0 K": 3.0, "300 K": 7.9}}}, "structure": {"cell": {"a": 4.875, "b": 7.218, "c": 6.718, "beta": 94.29}, "sites": [["Sr", "2e", 0.031, 0.25, 0.3169], ["Ta", "2e", 0.4644, 0.25, 0.7817], ["F", "2e", 0.1671, 0.25, 0.9542], ["F", "2e", 0.5837, 0.25, 0.5053], ["F", "2e", 0.649, 0.25, 0.0514], ["F", "4f", 0.1923, 0.0758, 0.6412], ["F", "4f", 0.3239, 0.5264, 0.2155]], "relaxed_in": "r²SCAN", "starting_structure": "a calculated one from the Materials Project"}, "ground_state": {"method": "r²SCAN", "program": "our DFT code", "energy_above_hull_meV_per_atom": 0, "band_gap_eV": 6.31, "band_gap_with_spin_orbit_eV": 6.27, "magnetic_order": "none"}, "notes_on_the_results": {"notes": ["The crystal distorts, or has imaginary modes at rest or under a slight strain, in the learned potential PET-OMAD, which relaxes the structure in place of DFT.", "The thermal expansion is left out, since in the learned potential PET-MAD, which relaxes the structure in place of DFT, the crystal's phonons, averaged over its pulls and pushes, have an imaginary mode of 48i cm⁻¹.", "It may be unstable, or turn so under a slight strain, but a potential can also invent such a mode.", "Without the expansion there are no totals, and the values at a fixed lattice aren't those of a real crystal.", "Halving that mesh moves the shifts at 0 and 300 K by 5 and 7 meV, and the slope by 0.02 meV/K.", "A hole couples so strongly that it may well trap itself, which this theory leaves out.", "Another valley lies close to the conduction edge, and may shift differently.", "An electron couples so strongly that it may well trap itself, which this theory leaves out.", "In VASP's runs for the vibrations, the gap between the wave vectors of the ground state's edges is 6.24 eV before any shift."]}, "run_times": {"this_property": ["Our DFT code, r²SCAN single point (18 atoms, 40 k-points): 8 s on 4 vCPUs (AMD EPYC).", "Our DFT code, r²SCAN DFPT permittivity and Born charges with their ground state (18 atoms, 40 k-points, further k-points of its own for the field's response): 9 s on 16 vCPUs (AMD EPYC).", "The learned potential PET-OMAD, relaxation, and quasi-harmonic phonons in supercells (18-atom unit cell): 1.7 min on 16 vCPUs (AMD EPYC).", "The learned potential PET-MAD, relaxation, and quasi-harmonic phonons in supercells (18-atom unit cell): 3.6 min on 16 vCPUs (AMD EPYC).", "Our DFT code, r²SCAN single point with band energies, 2 runs (18 atoms, 40 k-points, bands at 8 k-points): 12 s each on 4 vCPUs (AMD EPYC)."]}}